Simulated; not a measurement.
{"formula": "K5NbO4Cl2", "space_group": "Amm2", "property": "refractive index and optical absorption", "method": {"name": "r²SCAN by independent particles, moved to HSE06's gap, without excitons, local fields, phonons or spin–orbit coupling", "program": "dft", "known_error": "In our tests on 54 crystals with direct gaps over 1.2 eV, it missed the refractive index measured below the gap by 3% on average, while Abbe numbers were about a quarter too high, and absorption near the edge was often only half the measured."}, "notes": ["The onsets share the error of HSE06's gap. In our tests on 35 oxides of early transition metals to which it gave over 4 eV, HSE06's gap was always wider than the measured one, mostly an edge of absorption, by 1.0 eV on average.", "The remaining notes are on the crystal's structure and ground state.", "In a wide-gap oxide of Ti, V, Nb, Ta, Mo or W, the gap in r²SCAN is typically 0 to 15% below the measured edge of absorption, by our tests."], "values": {"refractive_index_at_long_wavelengths": 1.63, "electronic_permittivity": 2.65, "refractive_index_at_589_nm": 1.65, "refractive_index_at_589_nm_by_polarisation": {"along a": 1.65, "along b": 1.64, "along c": 1.66}, "birefringence_at_long_wavelengths": 0.01, "birefringence_at_589_nm": 0.011, "abbe_number": 42, "onset_of_direct_absorption_at_1_per_μm_eV": 5.86, "onset_above_band_gap_eV": 0.51, "onset_of_direct_absorption_at_10_per_μm_eV": 6.72, "direct_absorption_at_589_nm_per_μm": 0, "efficiency_of_an_ideal_solar_cell_0.5_μm_thick_by_direct_absorption_percent": 0.0}, "structure": {"cell": {"a": 8.321, "b": 10.19, "c": 6.548}, "sites": [["K", "2a", 0, 0, 0], ["K", "8f", 0.2916, 0.1802, 0.3867], ["Nb", "2b", 0.5, 0, 0.8998], ["O", "4c", 0.3216, 0, 0.0703], ["O", "4e", 0.5, 0.1479, 0.7312], ["Cl", "4d", 0, 0.195, 0.6548]], "relaxed_in": "r²SCAN", "starting_structure": "a calculated one from the Alexandria database"}, "ground_state": {"method": "r²SCAN", "program": "dft", "energy_above_hull_meV_per_atom": 49, "magnetic_order": "none"}, "notes_on_the_results": {"notes": ["Every transition is moved up by 0.77 eV, which makes the least direct gap 5.39 eV, as in HSE06. The band gap in HSE06 is 5.35 eV, and without phonons nothing is absorbed between the two.", "The transition across r²SCAN's least direct gap, at Γ, is weak: its Kane energy 2|p|²/m is 0.49 eV, as a mean over polarisations (0.00 along a, 0.00 along b and 1.5 along c). The first transition at that point whose mean Kane energy is 1 eV or more lies 1.56 eV higher.", "Direct absorption that is under 1 per μm, but can still matter in a thick piece, begins at the least direct gap of 5.39 eV.", "Some polarisation reaches 1 per μm at 5.44 eV, and at 6.05 eV all of them do, a spread of 0.62 eV. By axis, it is first reached at 5.91 eV along a, 6.05 eV along b and 5.44 eV along c.", "Up to 12 eV, the mean ε₂, smoothed by 0.1 eV, has peaks of 3.4 at 7.0 eV, 3.4 at 9.1 eV and 3.2 at 10.0 eV."]}, "run_times": {"this_property": ["HSE06 single point with band energies (12 atoms, 3×3×3 k-mesh, bands at 6 k-points): 19 s on 16 vCPUs (Intel Xeon).", "r²SCAN single point with independent-particle optics (12 atoms, 60 k-points, 30-point k-mesh for the optics, 105 bands, k·p interpolation between the k-points): 47 s on 4 vCPUs (Intel Xeon).", "r²SCAN single point with independent-particle optics (12 atoms, 60 k-points, 1 k-point for the optics, 35 empty bands): 41 s on 4 vCPUs (Intel Xeon).", "Together these used 11 vCPU-minutes."]}}